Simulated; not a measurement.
{"material": "amorphous SiO₂/largely crystalline HfO₂ with an oxide layer of 50% B and 50% Ba, at 10.9×10¹⁴ cations/cm²", "family": "thinner and thicker dipole layers between amorphous silica and largely crystalline hafnia", "design": {"dopant": "B", "codopant": "Ba", "share": 50, "cations": 12}, "added_cations_1e14_per_cm2": {"B": 5.44, "Ba": 5.44}, "method": "Learned potentials made this structure. NEP89 quenched the two films, and PET-MAD relaxed them, and then, with every mass set to 25 u, melted the middle of the stack at 5000 K, held it at 3200 K for 4.5 ps, cooled it to 1400 K in 9 ps and then to 100 K, and relaxed it. r²SCAN at 500 eV (PAW, Γ point, dipole correction) then relaxed it for up to 12 steps, towards 0.12 eV/Å. Atoms tagged 0 stayed where the potentials put them, and those tagged 2 moved as one body. The undoped stacks' and crystalline oxides' values were calculated beforehand in the DFT code, with the same PAW files. A threshold shift is the vacuum step of a blank, which is the same stack with a layer of HfO₂, less this stack's. The blank's layer has as many cations as this one. What HSE06 adds to the blank is taken from a blank with eight. No cell was tested for whether bonds still join the silica to the hafnia.", "check_against_measurements": "At this dose the method failed its check. With La, Al and Y, mean shifts from the blank were 0.37 V off, where predicting no shift gives 0.29, though the three came out in the measured order. From the stack with no layer, which wasn't the check's zero, they were 0.20 V off. The measured values were interpolated or scaled from other doses, and the other elements and quantities are unchecked at this one. No measured shift was compared for B. No measured shift was compared for Ba.", "limits": "There is no silicon channel, gate metal or fixed charge, and the layer was put at the interface by hand. The potentials have no explicit long-range electrostatics. PET-MAD's energies favour large dipoles more than r²SCAN's do, so it probably exaggerates differences between layers. The slab's free faces can set its gap. The melt's height is fixed by an assumed volume for each oxide, which the added thickness mostly repeats.", "note": "This is one small glass. Its step scatters from glass to glass by 0.6 to 1.2 V, depending on the layer, so only the mean of many is a prediction. A state's shares are as the DFT code divides it among the atoms, and another division would give other shares.", "zero_of_the_shifts": "The blank only adds HfO₂ to HfO₂, which should shift nothing, yet its vacuum step lies 0.41 ± 0.05 V from that of the stack with no layer, for an unknown cause. So the zero of these shifts is unsure by about that much, and those from the blank were mostly more negative than the measured ones.", "threshold_shift_of_all_cells_V": {"mean": -1.171, "standard_error": 0.091, "cells": 126, "mean_from_the_stack_with_no_layer": -0.758}, "r2SCAN": {"vacuum_step_hafnia_less_silica_eV": -1.359, "slab_gap_eV": 4.626, "highest_filled_state_shares": {"O": 0.94, "Si": 0.04, "Hf": 0.0, "Ba": 0.02, "B": 0.0}, "lowest_empty_state_shares": {"O": 0.38, "Si": 0.0, "Hf": 0.61, "Ba": 0.0, "B": 0.0}, "threshold_shift_V": 0.262, "largest_force_left_eV_per_angstrom": 3.432, "dopants": {"B": {"effective_coordination_number": 2.82, "oxygen_bond_angstrom": 1.378, "share_of_its_oxygens_on_Si": 0.53, "share_of_its_oxygens_on_Hf": 0.13}, "Ba": {"effective_coordination_number": 5.98, "oxygen_bond_angstrom": 2.737, "share_of_its_oxygens_on_Si": 0.62, "share_of_its_oxygens_on_Hf": 0.34}}, "Si_O_Si_bridges": 38, "oxygens_on_one_Si": 20, "O_O_bonds": 0}, "structure_from_the_learned_potentials": {"cell_angstrom": [10.5, 10.5, 31.0], "elements": "O O Si O Si Si Si O O O O Si O O O O O O O Si O Si O Si O Si Si O O Si O Si O O O O O Si O O Si O Si Si O O Si O O O O Si Si O O O Si O Si O O O O O O O O Si O Si Si O O O O O Hf O O Hf Hf Hf O O Hf O O O O O Hf O O Hf Hf Hf Hf O O O O O Hf O Hf O O O Hf O O O O O O O Hf Hf Hf Hf Hf O Hf Hf O O O O O O Hf O O Hf O O O Hf O O Hf O O O Ba O O Ba O O Ba B O O B O B Ba B O Ba B O O O Ba B O O O O", "tags": "101011100100100101101010100100100100001110111010000001001110011101100010112121111111211222211212121111211221211222221111112121111111211112211111111111111111111111111111111", "positions_angstrom": [[3.316, 1.503, 10.158], [4.858, 1.587, 7.728], [4.97, 6.855, 9.632], [4.294, 5.002, 6.806], [10.455, 3.563, 11.793], [2.791, 2.068, 11.597], [1.613, 9.79, 12.418], [9.667, 4.363, 6.21], [8.791, 8.791, 8.354], [0.38, 9.496, 11.375], [9.619, 6.216, 7.874], [8.195, 3.984, 6.831], [7.935, 9.152, 11.468], [8.882, 0.385, 5.259], [7.023, 5.058, 6.475], [9.467, 3.136, 10.62], [2.601, 3.229, 5.994], [3.843, 2.935, 12.407], [6.852, 3.572, 10.86], [2.325, 1.642, 6.095], [8.37, 9.326, 17.373], [7.65, 1.052, 6.105], [9.086, 7.03, 12.494], [9.894, 7.629, 8.61], [2.314, 0.718, 12.37], [5.708, 5.776, 7.063], [1.197, 8.036, 6.334], [0.256, 5.198, 11.722], [0.794, 8.129, 7.932], [0.125, 5.529, 6.78], [6.034, 7.993, 10.168], [8.999, 10.402, 8.36], [2.305, 1.253, 7.698], [5.365, 8.734, 12.561], [0.942, 1.291, 5.353], [7.701, 0.554, 7.657], [5.988, 5.991, 8.65], [3.509, 1.893, 8.605], [10.374, 6.815, 14.703], [9.035, 9.052, 14.318], [6.264, 9.22, 11.183], [0.524, 9.231, 5.482], [8.985, 7.408, 14.082], [4.525, 6.074, 16.591], [5.812, 1.046, 19.945], [8.339, 3.732, 8.428], [5.178, 1.391, 16.851], [3.242, 3.494, 8.615], [4.696, 9.592, 7.171], [5.389, 7.23, 6.401], [7.774, 2.646, 6.052], [4.857, 0.524, 6.47], [4.173, 8.086, 7.079], [8.421, 5.512, 10.498], [3.883, 7.493, 8.573], [3.593, 0.827, 5.486], [8.143, 3.926, 10.027], [3.719, 0.685, 16.992], [9.651, 6.28, 11.196], [1.544, 5.079, 7.44], [6.196, 0.616, 5.572], [9.724, 3.26, 13.218], [1.401, 2.944, 11.576], [10.206, 7.354, 10.164], [0.556, 6.672, 5.714], [9.198, 0.358, 9.916], [4.381, 6.115, 10.91], [10.387, 0.167, 5.839], [2.803, 8.039, 6.218], [2.924, 4.26, 7.21], [9.294, 10.048, 11.307], [10.269, 0.291, 7.45], [5.102, 2.676, 22.492], [8.572, 0.935, 22.92], [6.159, 4.431, 23.917], [10.223, 2.737, 20.215], [1.884, 6.177, 24.894], [5.086, 6.19, 22.523], [5.777, 4.163, 19.794], [1.541, 6.187, 21.246], [6.756, 6.01, 19.245], [3.937, 0.775, 19.253], [3.761, 7.508, 17.103], [8.543, 7.938, 22.909], [9.57, 0.929, 24.672], [7.769, 2.71, 21.205], [0.696, 0.937, 21.662], [6.158, 0.93, 23.924], [8.356, 2.678, 25.018], [3.214, 7.929, 24.855], [7.047, 6.183, 23.299], [6.261, 0.277, 17.31], [7.661, 7.865, 19.34], [1.885, 9.674, 24.897], [4.13, 7.933, 23.024], [7.048, 2.68, 23.299], [1.654, 2.696, 21.151], [8.354, 6.173, 25.014], [4.981, 9.304, 19.15], [0.644, 4.428, 21.734], [7.848, 2.974, 14.634], [10.06, 9.65, 20.282], [9.571, 4.429, 24.659], [0.585, 7.925, 21.721], [6.969, 2.653, 19.073], [3.21, 0.927, 24.845], [0.133, 2.671, 23.956], [8.21, 4.492, 19.108], [7.048, 9.681, 23.302], [8.555, 4.414, 22.944], [2.621, 6.197, 23.051], [8.353, 9.675, 25.025], [0.132, 6.176, 23.958], [0.132, 9.675, 23.967], [6.157, 7.931, 23.926], [0.845, 4.424, 25.732], [4.159, 4.431, 23.022], [4.153, 0.919, 23.014], [6.966, 9.909, 19.152], [9.157, 4.398, 20.976], [3.878, 4.39, 19.241], [5.844, 2.114, 15.511], [9.57, 7.929, 24.668], [9.083, 7.934, 20.933], [3.212, 4.431, 24.844], [3.068, 7.953, 21.163], [3.185, 0.832, 21.125], [2.595, 9.677, 23.032], [10.06, 6.179, 20.247], [3.145, 4.454, 21.182], [3.588, 7.851, 19.17], [5.096, 9.667, 22.496], [0.844, 0.929, 25.741], [9.234, 0.98, 20.938], [7.525, 2.92, 17.048], [7.59, 6.898, 14.561], [2.375, 9.664, 19.201], [1.884, 2.676, 24.892], [0.843, 7.923, 25.739], [7.642, 9.724, 21.209], [1.559, 9.647, 21.141], [2.68, 2.659, 19.352], [9.447, 4.668, 15.114], [2.624, 2.651, 23.021], [6.153, 8.617, 15.689], [4.834, 6.404, 19.659], [10.412, 7.855, 17.474], [2.889, 5.328, 13.086], [4.002, 9.427, 14.384], [7.618, 6.101, 21.274], [6.392, 5.837, 12.447], [9.855, 9.943, 13.693], [5.886, 0.184, 10.835], [8.258, 1.016, 19.155], [0.116, 5.457, 14.913], [5.032, 2.482, 18.079], [7.102, 2.716, 15.818], [0.325, 5.137, 17.814], [9.374, 8.569, 17.485], [4.599, 6.084, 14.98], [6.173, 1.849, 12.557], [9.038, 3.621, 14.355], [9.331, 0.344, 12.778], [2.853, 8.715, 12.42], [2.232, 6.095, 19.33], [2.104, 9.319, 16.182], [4.086, 8.996, 13.135], [6.04, 6.181, 17.295], [0.729, 9.795, 13.857], [3.682, 4.883, 17.304], [1.312, 4.991, 15.136]]}, "structure_after_r2SCAN": {"cell_angstrom": [10.5, 10.5, 31.0], "elements": "O O Si O Si Si Si O O O O Si O O O O O O O Si O Si O Si O Si Si O O Si O Si O O O O O Si O O Si O Si Si O O Si O O O O Si Si O O O Si O Si O O O O O O O O Si O Si Si O O O O O Hf O O Hf Hf Hf O O Hf O O O O O Hf O O Hf Hf Hf Hf O O O O O Hf O Hf O O O Hf O O O O O O O Hf Hf Hf Hf Hf O Hf Hf O O O O O O Hf O O Hf O O O Hf O O Hf O O O Ba O O Ba O O Ba B O O B O B Ba B O Ba B O O O Ba B O O O O", "tags": "101011100100100101101010100100100100001110111010000001001110011101100010112121111111211222211212121111211221211222221111112121111111211112211111111111111111111111111111111", "positions_angstrom": [[3.4, 1.418, 10.126], [4.858, 1.587, 7.728], [5.008, 6.891, 9.621], [4.294, 5.002, 6.806], [10.7, 3.561, 11.688], [2.974, 1.961, 11.595], [1.708, 9.732, 12.336], [9.667, 4.363, 6.21], [8.791, 8.791, 8.354], [0.456, 9.526, 11.295], [9.619, 6.216, 7.874], [8.195, 3.984, 6.831], [7.991, 9.107, 11.46], [8.882, 0.385, 5.259], [7.023, 5.058, 6.475], [9.653, 3.124, 10.564], [2.601, 3.229, 5.994], [4.058, 2.779, 12.405], [7.037, 3.531, 10.904], [2.325, 1.642, 6.095], [8.721, 8.232, 17.188], [7.65, 1.052, 6.105], [9.36, 7.009, 12.474], [9.894, 7.629, 8.61], [2.403, 0.67, 12.401], [5.708, 5.776, 7.063], [1.197, 8.036, 6.334], [0.481, 5.193, 11.596], [0.794, 8.129, 7.932], [0.125, 5.529, 6.78], [6.064, 8.064, 10.071], [8.999, 10.402, 8.36], [2.305, 1.253, 7.698], [5.436, 8.646, 12.523], [0.942, 1.291, 5.353], [7.701, 0.554, 7.657], [5.988, 5.991, 8.65], [3.509, 1.893, 8.605], [10.565, 6.748, 14.724], [9.172, 8.939, 14.31], [6.305, 9.212, 11.178], [0.524, 9.231, 5.482], [9.172, 7.312, 14.073], [5.173, 5.068, 16.367], [6.512, 0.022, 19.733], [8.339, 3.732, 8.428], [5.826, 0.69, 16.675], [3.242, 3.494, 8.615], [4.696, 9.592, 7.171], [5.389, 7.23, 6.401], [7.774, 2.646, 6.052], [4.857, 0.524, 6.47], [4.173, 8.086, 7.079], [8.6, 5.473, 10.489], [3.883, 7.493, 8.573], [3.593, 0.827, 5.486], [8.299, 3.894, 10.028], [4.464, -0.192, 16.71], [9.838, 6.261, 11.156], [1.544, 5.079, 7.44], [6.196, 0.616, 5.572], [10.064, 3.321, 13.166], [1.651, 2.947, 11.474], [10.299, 7.387, 10.14], [0.556, 6.672, 5.714], [9.194, 0.347, 9.922], [4.482, 6.148, 10.927], [10.387, 0.167, 5.839], [2.803, 8.039, 6.218], [2.924, 4.26, 7.21], [9.356, 10.016, 11.3], [10.269, 0.291, 7.45], [5.868, 1.643, 22.262], [9.325, -0.134, 22.677], [6.917, 3.398, 23.681], [10.987, 1.704, 20.007], [2.642, 5.145, 24.658], [5.855, 5.158, 22.287], [6.57, 3.186, 19.633], [2.314, 5.152, 21.032], [7.518, 4.949, 18.991], [4.664, -0.242, 18.987], [4.384, 6.486, 16.903], [9.312, 6.924, 22.674], [10.327, -0.104, 24.436], [8.53, 1.668, 20.989], [1.456, -0.084, 21.466], [6.915, -0.102, 23.688], [9.113, 1.646, 24.782], [3.971, 6.896, 24.619], [7.805, 5.151, 23.063], [7.001, -0.307, 17.156], [8.59, 6.784, 19.016], [2.642, 8.642, 24.661], [4.901, 6.898, 22.807], [7.805, 1.647, 23.063], [2.419, 1.67, 20.93], [9.111, 5.14, 24.778], [5.759, 8.285, 18.718], [1.414, 3.388, 21.539], [8.262, 2.813, 14.584], [10.849, 8.64, 20.058], [10.329, 3.397, 24.423], [1.362, 6.915, 21.52], [7.694, 1.619, 18.857], [3.967, -0.106, 24.609], [0.89, 1.638, 23.72], [8.988, 3.471, 18.928], [7.805, 8.648, 23.066], [9.301, 3.398, 22.722], [3.397, 5.162, 22.819], [9.11, 8.642, 24.789], [0.889, 5.144, 23.722], [0.889, 8.642, 23.731], [6.914, 6.898, 23.69], [1.602, 3.391, 25.496], [4.925, 3.398, 22.793], [4.919, -0.109, 22.793], [7.701, 8.924, 18.943], [9.922, 3.368, 20.776], [4.662, 3.354, 18.999], [6.413, 1.561, 15.4], [10.327, 6.896, 24.432], [9.895, 6.891, 20.721], [3.969, 3.398, 24.608], [3.846, 6.956, 20.937], [3.937, -0.205, 20.892], [3.368, 8.652, 22.808], [10.858, 5.13, 20.087], [3.909, 3.425, 20.926], [4.348, 6.811, 18.952], [5.867, 8.634, 22.256], [1.602, -0.104, 25.505], [10.005, -0.036, 20.706], [8.185, 2.188, 16.893], [7.814, 6.648, 14.486], [3.137, 8.652, 18.958], [2.641, 1.643, 24.656], [1.601, 6.891, 25.503], [8.385, 8.642, 20.929], [2.338, 8.638, 20.929], [3.378, 1.627, 19.122], [9.882, 4.479, 15.23], [3.397, 1.625, 22.793], [6.206, 8.087, 15.718], [5.616, 5.408, 19.442], [10.603, 6.609, 17.512], [3.152, 5.156, 13.043], [3.844, 8.159, 14.346], [8.389, 5.126, 21.035], [6.606, 5.736, 12.361], [9.991, 9.83, 13.7], [5.957, 0.207, 10.916], [9.015, 0.012, 18.933], [0.418, 5.44, 15.025], [5.655, 1.658, 17.98], [7.647, 2.217, 15.703], [1.056, 4.052, 17.62], [9.474, 7.224, 17.706], [5.186, 5.123, 14.756], [6.416, 1.826, 12.622], [9.41, 3.542, 14.354], [9.429, 0.245, 12.802], [2.945, 8.686, 12.133], [2.977, 5.139, 19.107], [2.172, 8.244, 16.239], [4.09, 8.529, 12.998], [6.69, 5.086, 17.071], [0.868, 9.64, 13.793], [4.308, 3.878, 17.073], [1.69, 5.133, 15.243]]}, "run_times": ["melt and quench of 2 cells with the learned potential PET-MAD, 64 runs (171 atoms): 2,115 to 7,243 s each on 4 vCPUs (AMD EPYC, Intel Xeon).", "r²SCAN relaxation, 126 runs (171 atoms): 145 to 894 s each on 16 vCPUs (AMD EPYC, Intel Xeon).", "HSE06 single point, 4 runs (171 atoms): 556 to 896 s each on 16 vCPUs (AMD EPYC, Intel Xeon)."]}